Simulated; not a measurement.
{"formula": "CaNiAl9", "space_group": "P6_3/mmc", "property": "Bader charges", "method": {"name": "r²SCAN, with Bader's analysis of the density", "program": "our DFT code", "known_error": "In our tests on over 100 crystals, our DFT code's and VASP's mean charges of an element differed by 0.01 e in the median, and by about 0.3 e at most, in perchlorates, where our DFT code's match a calculation with all the electrons."}, "notes": ["Sites are numbered by element in the order of the structure's list, and are given only where an element's atoms differ by 0.05 e or more.", "A Bader charge is not an oxidation state: in a salt it's usually smaller, and in an alloy it also counts how the atoms share the space.", "Our own script averages the atoms' charges, and gives any maximum of the density on a bond between two like atoms of a non-metal or metalloid to those atoms.", "Electrons between the atoms, as in an electride, count as an atom's unless the density has a maximum there."], "values": {"mean_charges_e": {"Ca": 1.37, "Ni": -4.35, "Al": 0.33}, "charges_of_unlike_sites_e": {"Al1": 0.41, "Al2": 0.29}, "mean_basin_volumes_Å3": {"Ca": 15.1, "Ni": 30.3, "Al": 16.4}}, "structure": {"cell": {"a": 7.516, "c": 7.907}, "sites": [["Ca", "2b", 0, 0, 0.25], ["Ni", "2c", "1/3", "2/3", 0.25], ["Al", "6h", 0.5229, 0.0458, 0.25], ["Al", "12k", 0.2088, 0.4176, 0.0163]], "relaxed_in": "r²SCAN", "starting_structure": "a calculated one from the Materials Project"}, "ground_state": {"method": "r²SCAN", "program": "our DFT code", "energy_above_hull_meV_per_atom": 2, "magnetic_order": "none"}, "run_times": {"this_property": ["Our DFT code, r²SCAN single point with Bader charges (22 atoms, 7×7×7 k-mesh): 10 s on 16 vCPUs (AMD EPYC)."]}}